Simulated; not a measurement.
{"series": "Core levels after a step on α-cristobalite SiO₂(101) with 4.9 single silanols per nm²: H₂O replaces one NMe₂ of grafted HfCp(NMe₂)₃ after another", "what_changes": "the number of ligands already replaced", "about": "These values are gathered from the members' own records, and the series may have further members that aren't given here. A pair of members is compared in the methods that have both. The methods disagree on it if two put it in opposite orders, each by more than any stated margin, and it's otherwise too close to tell if one is within that margin. Signs are counted likewise. A percentage is null where the mean size is within the margin. Agreement between methods doesn't show that they're right.", "quantities": [{"quantity": "Hf 4f7/2 binding energy from the clean face's vacuum level, in eV", "methods_and_checks": ["Plane-wave PAW DFT in VASP 6.6.1, as the difference of total energies with and without a core hole, corrected on a surface for the hole's periodic images. Each functional takes the same structure, which r²SCAN+rVV10 in our DFT code relaxed, mostly from a learned potential's proposal. Each element's binding energies are tied to one measured line, so the functionals' agreement on their size shows little, and it's their changes between members that test them. The runs have a frozen core, and on our test molecules r²SCAN's 2p shifts of Al, Si, P and S were on average 6 to 7% larger than all-electron PySCF's, by up to 0.6 eV, and some metals' were off by as large a share or more. A small shift whose initial- and final-state parts nearly cancel can be off by a larger one. A member with unlike atoms of an element gives the sort that its note names. Unless the quantity names an element, that atom can be of another element from one member to the next, as the one that binds comes first. Outside metals each face has its own zero, its vacuum level, so a change of binding energy between faces includes that of their potentials, and spectra wouldn't show it as it stands. Members can differ in their site and coverage, and their own records have the known errors."], "members": [{"member": "0", "note": "4f7/2 of Hf in C7H12HfNO, bonded to O, N and 5 C, and to O of the surface; its sort is unchecked against measurements", "r²SCAN": 21.77, "HSE06": 21.71, "PBEsol": 21.46}, {"member": "1", "note": "4f7/2 of Hf in C5H7HfO2, bonded to 2 O and 5 C, and to O of the surface; its sort is unchecked against measurements", "r²SCAN": 22.38, "HSE06": 22.32, "PBEsol": 22.07}], "agreement": {"margin": 0.1, "all methods": {"on_each_member's_sign": {"agree": 2, "disagree": 0}, "on_each_pair's_order": {"agree": 1, "disagree": 0}}, "HSE06 against r²SCAN": {"on_each_member's_sign": {"agree": 2, "disagree": 0}, "on_each_pair's_order": {"agree": 1, "disagree": 0}, "mean_difference": -0.06, "mean_absolute_difference_as_percent_of_the_mean_size": 0.3, "mean_absolute_difference_in_changes_between_members_as_percent_of_their_mean_size": 0.0}, "PBEsol against r²SCAN": {"on_each_member's_sign": {"agree": 2, "disagree": 0}, "on_each_pair's_order": {"agree": 1, "disagree": 0}, "mean_difference": -0.31, "mean_absolute_difference_as_percent_of_the_mean_size": 1.4, "mean_absolute_difference_in_changes_between_members_as_percent_of_their_mean_size": 0.0}}}, {"quantity": "O 1s binding energy from the clean face's vacuum level, in eV", "methods_and_checks": ["Plane-wave PAW DFT in VASP 6.6.1, as the difference of total energies with and without a core hole, corrected on a surface for the hole's periodic images. Each functional takes the same structure, which r²SCAN+rVV10 in our DFT code relaxed, mostly from a learned potential's proposal. Each element's binding energies are tied to one measured line, so the functionals' agreement on their size shows little, and it's their changes between members that test them. The runs have a frozen core, and on our test molecules r²SCAN's 2p shifts of Al, Si, P and S were on average 6 to 7% larger than all-electron PySCF's, by up to 0.6 eV, and some metals' were off by as large a share or more. A small shift whose initial- and final-state parts nearly cancel can be off by a larger one. A member with unlike atoms of an element gives the sort that its note names. Unless the quantity names an element, that atom can be of another element from one member to the next, as the one that binds comes first. Outside metals each face has its own zero, its vacuum level, so a change of binding energy between faces includes that of their potentials, and spectra wouldn't show it as it stands. Members can differ in their site and coverage, and their own records have the known errors."], "members": [{"member": "0", "note": "1s of O in C7H12HfNO, bonded to H and Hf; its sort is unchecked against measurements", "r²SCAN": 537.29, "HSE06": 537.25, "PBEsol": 537.33}, {"member": "1", "note": "1s of O in C5H7HfO2, bonded to H and Hf; its sort is unchecked against measurements", "r²SCAN": 537.36, "HSE06": 537.34, "PBEsol": 537.38}], "agreement": {"margin": 0.1, "all methods": {"on_each_member's_sign": {"agree": 2, "disagree": 0}, "on_each_pair's_order": {"agree": 0, "disagree": 0, "too_close_to_tell": 1}}, "HSE06 against r²SCAN": {"on_each_member's_sign": {"agree": 2, "disagree": 0}, "on_each_pair's_order": {"agree": 0, "disagree": 0, "too_close_to_tell": 1}, "mean_difference": -0.03, "mean_absolute_difference_as_percent_of_the_mean_size": 0.0, "mean_absolute_difference_in_changes_between_members_as_percent_of_their_mean_size": null}, "PBEsol against r²SCAN": {"on_each_member's_sign": {"agree": 2, "disagree": 0}, "on_each_pair's_order": {"agree": 0, "disagree": 0, "too_close_to_tell": 1}, "mean_difference": 0.03, "mean_absolute_difference_as_percent_of_the_mean_size": 0.0, "mean_absolute_difference_in_changes_between_members_as_percent_of_their_mean_size": null}}}, {"quantity": "C 1s binding energy from the clean face's vacuum level, in eV", "methods_and_checks": ["Plane-wave PAW DFT in VASP 6.6.1, as the difference of total energies with and without a core hole, corrected on a surface for the hole's periodic images. Each functional takes the same structure, which r²SCAN+rVV10 in our DFT code relaxed, mostly from a learned potential's proposal. Each element's binding energies are tied to one measured line, so the functionals' agreement on their size shows little, and it's their changes between members that test them. The runs have a frozen core, and on our test molecules r²SCAN's 2p shifts of Al, Si, P and S were on average 6 to 7% larger than all-electron PySCF's, by up to 0.6 eV, and some metals' were off by as large a share or more. A small shift whose initial- and final-state parts nearly cancel can be off by a larger one. A member with unlike atoms of an element gives the sort that its note names. Unless the quantity names an element, that atom can be of another element from one member to the next, as the one that binds comes first. Outside metals each face has its own zero, its vacuum level, so a change of binding energy between faces includes that of their potentials, and spectra wouldn't show it as it stands. Members can differ in their site and coverage, and their own records have the known errors."], "members": [{"member": "0", "note": "1s of C in C7H12HfNO, bonded to H, 2 C and Hf; its sort is unchecked against measurements", "r²SCAN": 290.28, "HSE06": 290.39, "PBEsol": 290.31}, {"member": "1", "note": "1s of C in C5H7HfO2, bonded to H, 2 C and Hf; its sort is unchecked against measurements", "r²SCAN": 290.51, "HSE06": 290.62, "PBEsol": 290.54}], "agreement": {"margin": 0.1, "all methods": {"on_each_member's_sign": {"agree": 2, "disagree": 0}, "on_each_pair's_order": {"agree": 1, "disagree": 0}}, "HSE06 against r²SCAN": {"on_each_member's_sign": {"agree": 2, "disagree": 0}, "on_each_pair's_order": {"agree": 1, "disagree": 0}, "mean_difference": 0.11, "mean_absolute_difference_as_percent_of_the_mean_size": 0.0, "mean_absolute_difference_in_changes_between_members_as_percent_of_their_mean_size": 0.0}, "PBEsol against r²SCAN": {"on_each_member's_sign": {"agree": 2, "disagree": 0}, "on_each_pair's_order": {"agree": 1, "disagree": 0}, "mean_difference": 0.03, "mean_absolute_difference_as_percent_of_the_mean_size": 0.0, "mean_absolute_difference_in_changes_between_members_as_percent_of_their_mean_size": 0.0}}}, {"quantity": "shift from the substrate's own line, of a surface atom that the species has changed, in eV", "methods_and_checks": ["Plane-wave PAW DFT in VASP 6.6.1, as the difference of total energies with and without a core hole, corrected on a surface for the hole's periodic images. Each functional takes the same structure, which r²SCAN+rVV10 in our DFT code relaxed, mostly from a learned potential's proposal. Each element's binding energies are tied to one measured line, so the functionals' agreement on their size shows little, and it's their changes between members that test them. The runs have a frozen core, and on our test molecules r²SCAN's 2p shifts of Al, Si, P and S were on average 6 to 7% larger than all-electron PySCF's, by up to 0.6 eV, and some metals' were off by as large a share or more. A small shift whose initial- and final-state parts nearly cancel can be off by a larger one. A member with unlike atoms of an element gives the sort that its note names. Unless the quantity names an element, that atom can be of another element from one member to the next, as the one that binds comes first. Outside metals each face has its own zero, its vacuum level, so a change of binding energy between faces includes that of their potentials, and spectra wouldn't show it as it stands. Members can differ in their site and coverage, and their own records have the known errors."], "members": [{"member": "0", "note": "1s of surface O bonded to Si, and to Hf of the species; its sort is unchecked against measurements", "r²SCAN": -1.37, "HSE06": -1.36, "PBEsol": -1.3}, {"member": "1", "note": "1s of surface O bonded to Si, and to Hf of the species; its sort is unchecked against measurements", "r²SCAN": -1.11, "HSE06": -1.12, "PBEsol": -1.03}], "agreement": {"margin": 0.1, "all methods": {"on_each_member's_sign": {"agree": 2, "disagree": 0}, "on_each_pair's_order": {"agree": 1, "disagree": 0}}, "HSE06 against r²SCAN": {"on_each_member's_sign": {"agree": 2, "disagree": 0}, "on_each_pair's_order": {"agree": 1, "disagree": 0}, "mean_difference": 0.0, "mean_absolute_difference_as_percent_of_the_mean_size": 0.8, "mean_absolute_difference_in_changes_between_members_as_percent_of_their_mean_size": 7.7}, "PBEsol against r²SCAN": {"on_each_member's_sign": {"agree": 2, "disagree": 0}, "on_each_pair's_order": {"agree": 1, "disagree": 0}, "mean_difference": 0.075, "mean_absolute_difference_as_percent_of_the_mean_size": 6.0, "mean_absolute_difference_in_changes_between_members_as_percent_of_their_mean_size": 3.8}}}]}